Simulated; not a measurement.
{"formula": "ThSe3", "space_group": "P2_1/m", "property": "lattice thermal conductivity", "of": {"temperature_K": 300}, "method": {"name": "the phonons' Boltzmann equation with three-phonon, four-phonon and isotope scattering, and wave-like tunnelling between branches, on forces from r²SCAN+rVV10", "program": "The DFT code, phono3py 4.13 and FourPhonon 1.3, with our own scripts for the force constants", "known_error": "In our test of r²SCAN+rVV10 near 300 K on 14 crystals of layers or chains, and none of molecules, it was typically a factor of 1.4 from the measured value, and mostly too high."}, "notes": ["The conductivity is a mean over directions, for the perfect lattice as it is at 0 K, whether or not that survives to this temperature.", "The force constants were fitted to the forces in 178 randomly displaced supercells, with Born charges found by perturbation theory with r²SCAN.", "Across weak bonds the value is the least sure: in three layered crystals, other random supercells moved it by 11 to 24%, and the ratio of the best direction to the worst by up to 37%.", "The strongest bonds set the cubic forces' share, which says little of a loosely held atom.", "The carriers' medians are weighted by the heat that each mode carries, and that of the free path needn't be the product of the other two. These medians follow whichever modes still carry the heat, so more scattering can raise them.", "The carriers' speed along a direction is only its part that way, and the figures that name no direction are of the mean.", "Branches are counted from the lowest at each wavevector.", "The phonons' mesh has 1,309 wavevectors, and a listed mode's share of the heat is that of all its equivalent wavevectors together. The modes nearest Γ also stand for the longer waves that the mesh misses, so their shares, and those of the lowest frequencies, depend on the mesh. The four-phonon rates are sampled at random, so the lifetime and share of a mode that is scattered mostly that way can be far off.", "Tunnelling between branches is in the conductivity, and is left out of the shares of the heat and of the medians.", "An element's sites are numbered in the order in which the structure lists them.", "Wavevectors q are in the reciprocal axes of the conventional cell.", "The vibrations are calculated without spin–orbit coupling, which can shift them with such heavy atoms.", "The remaining notes are on the crystal's structure and ground state.", "The gap in r²SCAN+rVV10 is typically 20 to 30% too narrow, by our tests."], "values": {"conductivity_W_per_m_K": 2.9, "conductivity_by_axis_W_per_m_K": {"a": 3.2, "b": 4.7, "c": 0.75}, "principal_conductivities_W_per_m_K": [0.73, 3.2, 4.7], "isotopically_pure_conductivity_W_per_m_K": 2.9, "conductivity_in_100_nm_grains_W_per_m_K": 1.9, "conductivity_by_axis_within_one_100_nm_grain_W_per_m_K": {"a": 2.3, "b": 3.1, "c": 0.42}, "frequency_below_which_heat_is_carried_in_100_nm_grains_cm-1": {"50%": 42, "90%": 126}, "percent_of_heat_by_the_lowest_three_branches_in_100_nm_grains": 61, "lattice_thermal_diffusivity_mm2_per_s": 2.1, "isochoric_heat_capacity_MJ_per_m3_K": 1.37, "heat_carriers": {"median_free_path_nm": 33, "median_speed_km_per_s": 1.4, "median_lifetime_ps": 21, "percent_of_heat_capacity_that_carries_half_the_heat": 2.1}, "heat_carriers_along_the_best_direction": {"median_speed_km_per_s": 1.3, "median_lifetime_ps": 20, "percent_of_heat_capacity_that_carries_half_the_heat": 1.6}, "heat_carriers_along_the_worst_direction": {"median_speed_km_per_s": 0.96, "median_lifetime_ps": 53, "percent_of_heat_capacity_that_carries_half_the_heat": 0.13}, "frequency_below_which_heat_is_carried_cm-1": {"50%": 33, "90%": 86}, "percent_of_heat_by_frequency_cm-1": {"0 to 20": 26, "20 to 40": 35, "40 to 60": 18, "60 to 80": 9, "80 to 100": 3, "100 to 120": 1, "120 to 140": 2, "140 to 160": 3, "over 160": 3}, "percent_of_heat_by_branch": {"1": 21, "2": 28, "3": 23, "4": 5, "5": 4, "6": 3, "7 to 24": 16}, "modes_that_carry_the_most_heat": [{"branch": 3, "at": "q = (0, 1/17, 0)", "equivalent_wavevectors": 2, "frequency_cm-1": 17, "speed_km_per_s": 3.7, "lifetime_ps": 190, "percent_of_heat": 4.3}, {"branch": 2, "at": "q = (0, 1/17, 0)", "equivalent_wavevectors": 2, "frequency_cm-1": 7, "speed_km_per_s": 1.6, "lifetime_ps": 500, "percent_of_heat": 2.2}, {"branch": 2, "at": "q = (1/11, 0, 0)", "equivalent_wavevectors": 2, "frequency_cm-1": 9, "speed_km_per_s": 1.6, "lifetime_ps": 400, "percent_of_heat": 2.1}, {"branch": 3, "at": "q = (1/11, 1/17, 0)", "equivalent_wavevectors": 4, "frequency_cm-1": 22, "speed_km_per_s": 3.1, "lifetime_ps": 62, "percent_of_heat": 1.9}, {"branch": 3, "at": "q = (0, 1/17, 1/7)", "equivalent_wavevectors": 4, "frequency_cm-1": 20, "speed_km_per_s": 3.1, "lifetime_ps": 51, "percent_of_heat": 1.6}, {"branch": 1, "at": "q = (0, 1/17, 1/7)", "equivalent_wavevectors": 4, "frequency_cm-1": 9, "speed_km_per_s": 1.4, "lifetime_ps": 200, "percent_of_heat": 1.3}, {"branch": 3, "at": "q = (1/11, 1/17, −1/7)", "equivalent_wavevectors": 4, "frequency_cm-1": 23, "speed_km_per_s": 2.9, "lifetime_ps": 49, "percent_of_heat": 1.2}, {"branch": 2, "at": "q = (1/11, 1/17, 0)", "equivalent_wavevectors": 4, "frequency_cm-1": 15, "speed_km_per_s": 2.1, "lifetime_ps": 65, "percent_of_heat": 0.9}], "heat_capacity_weighted_anharmonic_linewidth_percent_of_frequency": 1.4, "cubic_forces_at_classical_thermal_displacements_percent_of_harmonic": 19, "four_phonon_percent_of_heat_carrying_phonons_scattering": 20, "tunnelling_percent_of_conductivity": 2}, "structure": {"cell": {"a": 5.746, "b": 4.239, "c": 9.624, "beta": 97.33}, "sites": [["Th", "2e", 0.2161, 0.25, 0.3412], ["Se", "2e", 0.0355, 0.25, 0.8334], ["Se", "2e", 0.6255, 0.25, 0.8437], ["Se", "2e", 0.736, 0.25, 0.4388]], "relaxed_in": "r²SCAN+rVV10", "starting_structure": "a calculated one from the Materials Project"}, "ground_state": {"method": "r²SCAN+rVV10", "program": "dft", "energy_above_hull_meV_per_atom": 6, "magnetic_order": "none"}, "notes_on_the_results": {"notes": ["The direction of the lowest principal value lies 2° from the normal to a and b.", "The conductivity would be 43% higher without four-phonon scattering, and 5% lower in the relaxation-time approximation. The rise without four-phonon scattering is more than those collisions' share suggests, partly since it rests on modes with little other scattering, which are sampled coarsely.", "Our own correction for the longest sound waves, which phono3py's mesh samples poorly, gives 9% of the conductivity.", "The grains' walls are taken to scatter every phonon. The conductivity in grains includes 0.06 W/(m K) of tunnelling, which was calculated again with the walls' scattering added to the modes' widths. The values by axis within one grain include tunnelling.", "By the fitted force constants, the lowest optical mode at Γ is 44 cm⁻¹, with 88% of its kinetic energy on Se (47% on Se2 and 39% on Se1) and 12% on Th; and the lowest mode of the waves that double the cell, at q = (0, 0, 1/2), is 15 cm⁻¹, moving the atoms mostly along a, with 55% of its kinetic energy on Th and 45% on Se (19% on Se3 and 13% on Se2). Under 40 cm⁻¹ the fit can be off by tens of cm⁻¹, and can hide a weak instability. A mode can be low because its atoms are heavy, so these shares needn't show which atom is held most loosely.", "A separate calculation of its harmonic spectrum, by frozen waves, found no imaginary mode at its own wavevectors."]}, "run_times": {"this_property": ["Drawing of randomly displaced supercells: 1 s on 4 vCPUs (AMD EPYC).", "r²SCAN+rVV10 single point, 174 runs: from 8 s (32 atoms, 8 k-points) to 39 s (40 atoms, 24 k-points) on 16 vCPUs (AMD EPYC), summing to 42 min.", "r²SCAN+rVV10 single point, 8 runs (24 atoms, 8 k-points): 20 to 29 s each on 4 vCPUs (AMD EPYC), summing to 3.4 min.", "r²SCAN DFPT permittivity and Born charges with their ground state (8 atoms, 72 k-points, further k-points of its own for the field's response): 40 s on 16 vCPUs (AMD EPYC).", "phono3py and FourPhonon, phonon Boltzmann transport with three-phonon scattering and randomly sampled four-phonon processes, after a fit of force constants to given forces (8 atoms, 1,309 three-phonon q-points): 5.0 min on 16 vCPUs (AMD EPYC).", "Together these used 13 vCPU-hours."]}}